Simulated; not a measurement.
{"formula": "Ga2SbP", "space_group": "I-42d", "property": "Raman spectrum", "method": {"name": "harmonic modes at Γ, from force constants, Born charges and Raman tensors by perturbation theory in r²SCAN, with Placzek's formula for a powder's areas at 532 nm and 300 K, off resonance", "program": "The DFT code, with our own scripts for the modes, their symmetries and their areas", "known_error": "In our tests on 40 insulators, half of 110 measured Raman lines were met within 1.4%, and nine in ten within 7%; the line of largest area was the one that is measured strongest in 8 of 10 crystals (whose spectra we took from memory), and no efficiency was set against a measured one."}, "notes": ["Strongest means of largest area. Widths aren't calculated, and a narrow line may stand taller.", "Only a few kinds of bond are examined in naming a mode's motion, so it may also stretch others.", "Stability away from Γ wasn't calculated.", "The values leave out spin–orbit coupling.", "The remaining notes are on the crystal's structure and ground state.", "The gap in r²SCAN is typically 20 to 30% too narrow, by our tests.", "With spin–orbit coupling a gap in r²SCAN is usually too narrow, so it needn't be nearer the real one than the gap without."], "caution": "Some of these results are doubtful; see the notes after them.", "values": {"lines_allowed_by_symmetry": 13, "strongest_line_cm-1": 194, "strongest_line_percent_of_area": 32, "strongest_line_efficiency_1e-9_per_cm_per_sr": 4000, "total_efficiency_1e-9_per_cm_per_sr": 13000, "lines": [{"frequency_cm-1": 75, "symmetry": "E", "area_percent_of_strongest": 6, "kinetic_energy_and_motion": "Ga 49%, Sb 48%"}, {"frequency_cm-1": 104, "symmetry": "B1", "area_percent_of_strongest": 10, "kinetic_energy_and_motion": "Sb 56%, Ga 41%"}, {"frequency_cm-1": 109, "symmetry": "E", "area_percent_of_strongest": 21, "kinetic_energy_and_motion": "Ga 77%"}, {"frequency_cm-1": 112, "symmetry": "B2", "area_percent_of_strongest": "<1", "kinetic_energy_and_motion": "Ga 63%, Sb 23%"}, {"frequency_cm-1": 193, "symmetry": "E", "area_percent_of_strongest": "<1", "kinetic_energy_and_motion": "Sb 53%, Ga 37%"}, {"frequency_cm-1": 194, "symmetry": "A1", "area_percent_of_strongest": 100, "kinetic_energy_and_motion": "Ga 100%"}, {"frequency_cm-1": 204, "symmetry": "B1", "area_percent_of_strongest": 3, "kinetic_energy_and_motion": "Ga 52%, Sb 44%"}, {"frequency_cm-1": 218, "symmetry": "E", "area_percent_of_strongest": 66, "kinetic_energy_and_motion": "Ga 52%, Sb 47%"}, {"frequency_cm-1": 220, "symmetry": "B2", "area_percent_of_strongest": 27, "kinetic_energy_and_motion": "Ga 65%, Sb 35%"}, {"frequency_cm-1": 322, "symmetry": "E", "area_percent_of_strongest": 59, "kinetic_energy_and_motion": "P 83%, Ga 17%; stretches Ga–P"}, {"frequency_cm-1": 341, "symmetry": "B1", "area_percent_of_strongest": 12, "kinetic_energy_and_motion": "P 93%; stretches Ga–P"}, {"frequency_cm-1": 348, "symmetry": "B2", "area_percent_of_strongest": 6, "kinetic_energy_and_motion": "P 75%, Ga 25%; stretches Ga–P"}, {"frequency_cm-1": 355, "symmetry": "E", "area_percent_of_strongest": 3, "kinetic_energy_and_motion": "P 79%, Ga 21%; stretches Ga–P"}], "optical_modes_by_where_symmetry_allows_them": {"Raman": "A1 + 3B1", "Raman and infrared": "3B2 + 6E", "neither Raman nor infrared": "2A2"}, "mean_electronic_permittivity": 12.23}, "structure": {"cell": {"a": 5.795, "c": 11.494}, "sites": [["Ga", "8d", 0.2872, 0.25, 0.125], ["Sb", "4a", 0, 0, 0], ["P", "4b", 0, 0, 0.5]], "relaxed_in": "r²SCAN", "starting_structure": "a calculated one from the Alexandria database"}, "ground_state": {"method": "r²SCAN", "program": "dft", "energy_above_hull_meV_per_atom": 37, "magnetic_order": "none"}, "notes_on_the_results": {"notes": ["The line at 218 cm⁻¹ is 66% as strong as the strongest, so the calculation's error could make them change places.", "In the vibration at 194 cm⁻¹, with the largest move of an atom taken as 0.1 Å, the first-order changes of length include +0.05 Å for Ga–P (2.38 Å long) and −0.06 Å for Ga–Sb (2.63 Å long).", "With a least direct gap of only 1.23 eV in r²SCAN, the Raman strengths are rough, and in our test a gap of 1.2 eV gave ZnO the wrong strongest line. They grow fast as a gap narrows, so any error in the gap shows in them, and a laser of 2.33 eV that is near the real gap, or above it, gives other strengths, by resonance.", "Polar modes are given at their transverse frequencies, with only the Raman area that is scattered within about 15 cm⁻¹ of those. Their longitudinal and oblique waves scatter at other frequencies, up to 368 cm⁻¹, and are left out of the lines, the total and the shares."]}, "run_times": {"this_property": ["r²SCAN DFPT Γ-point phonons, permittivity and Born charges with their ground state (8 atoms, 147 k-points, 9×9×9 k-mesh for the density and further k-points of its own for the field's response): 66 s on 16 vCPUs (AMD EPYC).", "r²SCAN DFPT Raman tensors and χ⁽²⁾ with their ground state (8 atoms, 4×4×4 k-mesh, 9×9×9 k-mesh for the density and further k-points of its own for the field's response): 15 min on 16 vCPUs (AMD EPYC).", "Together these used 4.3 vCPU-hours."]}}